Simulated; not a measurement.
{"formula": "HfFe4Ni15", "space_group": "P4/mmm", "property": "magnetic ground state among collinear orders", "method": {"name": "r²SCAN", "program": "dft", "known_error": "On metals of V to Ni other than oxides and halides in our tests, it told rightly whether a magnet has a net moment or is an antiferromagnet in 82 of 96, made strong magnets' net moments 14% too large on average, and gave moments to 13 of 22 that have no magnetic order. Its competing phases and elements may have used any of our builds. Put on one zero, their energies agreed within 0.13 meV per atom in nine of ten, but about one magnetic run in fifty ended in another state."}, "notes": ["The moments are spins alone, and a site's is that within a sphere whose radius is about 0.4 of its atom's shortest bond.", "A label such as Fe1 counts that element's sites, in the structure's order.", "The values with spin–orbit coupling rest on a further run, with no atom moved and the spins started along c. All the others leave it out.", "Moments that are too large can reverse the polarisation's sign, as they do in iron.", "r²SCAN puts the magnetic metals Cr, Fe and Co too low in energy beside many of their compounds, so one that has been made can seem unstable, most of all where that element is among its competing phases.", "In our tests r²SCAN made most magnetic metals' net moments too large, a few by over half. A weak moment can be several times too large, and even a large one may not be real."], "caution": "Some of these results are doubtful; see the notes after them.", "values": {"magnetic_order": "ferromagnetic", "kind_of_order_is_decided_in_this_method": false, "net_moment_μB_per_formula_unit": 21.58, "magnetisation_T": 1.12, "site_moments_μB": {"Hf": -0.05, "Fe1": 3.26, "Fe2": 3.23, "Ni1": 0.09, "Ni2": 0.83, "Ni3": 0.75, "Ni4": 0.78, "Ni5": 0.49, "Ni6": 0.82}, "spin_polarisation_at_fermi_level_percent": -58, "with_spin_orbit": {"sizes_of_spin_moments_μB": {"Fe": 3.23, "Ni": {"from": 0.07, "to": 0.8}}, "net_spin_moment_μB_per_formula_unit": 21.17}, "without_it_on_the_same_k_points": {"sizes_of_spin_moments_μB": {"Fe": 3.23, "Ni": {"from": 0.07, "to": 0.8}}, "net_spin_moment_μB_per_formula_unit": 21.2}, "list_of_orders": [{"order": "parallel spins", "energy_meV_per_magnetic_atom": 0}, {"order": "spins opposed in none of the Fe1–Fe2 pairs at 3.45 Å, none of the Fe2–Fe2 pairs at 3.46 Å and all of the Fe1–Fe1 pairs at 7.33 Å", "energy_meV_per_magnetic_atom": 1.1}, {"order": "spins opposed in half of the Fe1–Fe2 pairs at 3.45 Å, none of the Fe2–Fe2 pairs at 3.46 Å and all of the Fe1–Fe1 pairs at 7.33 Å", "energy_meV_per_magnetic_atom": 31}, {"order": "spins opposed in all of the Fe1–Fe2 pairs at 3.45 Å, none of the Fe2–Fe2 pairs at 3.46 Å and none of the Fe1–Fe1 pairs at 7.33 Å", "energy_meV_per_magnetic_atom": 60}]}, "structure": {"cell": {"a": 3.561, "c": 17.703}, "sites": [["Hf", "1a", 0, 0, 0], ["Fe", "2g", 0, 0, 0.2071], ["Fe", "2g", 0, 0, 0.4022], ["Ni", "1c", 0.5, 0.5, 0], ["Ni", "2e", 0, 0.5, 0.5], ["Ni", "2h", 0.5, 0.5, 0.206], ["Ni", "2h", 0.5, 0.5, 0.4022], ["Ni", "4i", 0, 0.5, 0.1094], ["Ni", "4i", 0, 0.5, 0.3043]], "relaxed_in": "r²SCAN", "starting_structure": "a calculated one from the Alexandria database"}, "ground_state": {"method": "r²SCAN", "program": "dft", "energy_above_hull_meV_per_atom": 25}, "notes_on_the_results": {"notes": ["By their coarse meshes of k-points, the list's energies can be several meV off.", "The polarisation is averaged over about 0.1 eV, and is negative since it favours the minority spin.", "The magnetic order is undecided, since the lowest states are too close to rank with confidence. One of them has opposed spins and no net moment, and the values are for another.", "This is the lowest state found from 29 collinear starts. The list's distances and energies, per magnetic atom, are from rougher runs with fewer k-points, on the structure relaxed from parallel spins. With the full k-points, and relaxed only where that promised a gain, the best other state lies 1.2 meV per magnetic atom higher. The list leaves out further states, from +32 up. The atoms that count as magnetic here are all of the Fe and 2/3 of the Ni."]}}